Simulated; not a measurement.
{"formula": "Zn3(BO3)2", "space_group": "P-1", "property": "surface energy and band edges", "of": {"face": "(1 1 0)", "termination": "ZnO, with Zn2O3 at 0.21 Å beneath it as cut"}, "method": {"name": "r²SCAN on a slab, with HSE06 for the band edges that are marked so", "program": "dft", "known_error": "In our tests on ten faces, ionisation energies were on average 0.4 eV off in HSE06 and 0.8 in r²SCAN, and up to 1.1 and 1.7 too low (MgO), and seven faces' affinities 0.3 and 0.4 eV off on average, and up to 0.9 and 1.2; the surface energy is untested."}, "notes": ["The band edges are the crystal's own, and leave out the face's states in the gap.", "The cut breaks 6.8 Zn–O (1.96 to 2.00 Å) bonds per nm², for the two new faces together.", "The slab is bare and stoichiometric. A learned potential (PET-OMat) chose its cut and starting positions, from which r²SCAN relaxed it, with its middle held. A reconstruction may have been missed.", "The remaining notes are on the crystal's structure and ground state.", "The gap in r²SCAN is typically 20 to 30% too narrow, by our tests."], "structure": {"cell": {"a": 6.292, "b": 8.234, "c": 10.016, "alpha": 90.16, "beta": 90.25, "gamma": 73.27}, "sites": [["Zn", "2i", 0.0151, 0.2885, 0.4186], ["Zn", "2i", 0.1083, 0.0665, 0.1566], ["Zn", "2i", 0.2227, 0.1054, 0.6767], ["Zn", "2i", 0.2498, 0.4006, 0.076], ["Zn", "2i", 0.4389, 0.7171, 0.1782], ["Zn", "2i", 0.4806, 0.7221, 0.6605], ["B", "2i", 0.1572, 0.577, 0.326], ["B", "2i", 0.1829, 0.5867, 0.8247], ["B", "2i", 0.3391, 0.9006, 0.9164], ["B", "2i", 0.3354, 0.9324, 0.4131], ["O", "2i", 0.0031, 0.3081, 0.1156], ["O", "2i", 0.0257, 0.7162, 0.3915], ["O", "2i", 0.1691, 0.0088, 0.8442], ["O", "2i", 0.1813, 0.0631, 0.3497], ["O", "2i", 0.2199, 0.5932, 0.1966], ["O", "2i", 0.2288, 0.4225, 0.3894], ["O", "2i", 0.2401, 0.6161, 0.6965], ["O", "2i", 0.3053, 0.4478, 0.8945], ["O", "2i", 0.3296, 0.9042, 0.0535], ["O", "2i", 0.3273, 0.9138, 0.5495], ["O", "2i", 0.4903, 0.2136, 0.1488], ["O", "2i", 0.498, 0.1787, 0.6597]], "relaxed_in": "r²SCAN", "starting_structure": "a calculated one from the Materials Project", "slab": {"atoms": 132, "thickness_A": 16.9, "surface_cell": {"a": 8.81, "b": 10.02, "gamma": 90.0}}}, "values": {"surface_energy_J_per_m2": 0.52, "ionisation_energy_eV": 7.1, "electron_affinity_eV": 3.63, "ionisation_energy_hse06_eV": 8.01, "electron_affinity_hse06_eV": 3.16, "gap_at_face_eV": 2.91, "filled_surface_states_above_valence_top_eV": 0.56, "tensile_surface_stress_averaged_over_directions_N_per_m": 0.0, "outer_atoms_move_out_from_slab_middle_A": {"Zn": -0.42, "O": -0.05}}, "ground_state": {"method": "r²SCAN", "program": "dft", "energy_above_hull_meV_per_atom": 25, "magnetic_order": "none"}, "notes_on_the_results": {"notes": ["Another cut of this face gives 0.54 J/m²."]}, "run_times": {"this_property": ["The learned potential PET-OMat, first guess at the structure, which DFT may not use (44 atoms): 19 s on 4 vCPUs (AMD EPYC).", "The learned potential PET-OMat, screening and relaxations of candidate slabs, 4 runs: from 2.8 min (at most 128 atoms, 1 face) to 16 min (at most 200 atoms, 7 faces) on 16 vCPUs (AMD EPYC), summing to 29 min.", "r²SCAN relaxation in a fixed cell (88 atoms, 4 k-points, cell with vacuum, 6 steps): 4 s on one H100 GPU.", "r²SCAN relaxation in a fixed cell (88 atoms, 4 k-points, cell with vacuum, 6 steps): 65 s on 16 vCPUs (Intel Xeon).", "r²SCAN single point, 5 runs: from 15 s (44 atoms, 30 k-points) to 67 s (88 atoms, 6 k-points, cell with vacuum) on 4 vCPUs, summing to 2.7 min.", "r²SCAN relaxation in a fixed cell, 6 runs (cell with vacuum): from 30 s (88 atoms, 6 k-points, 6 steps) to 58 s (132 atoms, 4 k-points, 7 steps) on 16 vCPUs (AMD EPYC), summing to 4.4 min.", "r²SCAN single point, 10 runs (cell with vacuum): from 15 s (88 atoms, 4 k-points) to 49 s (132 atoms, 12 k-points) on 16 vCPUs (AMD EPYC), summing to 5.1 min.", "r²SCAN single point with band energies, 6 runs: from 8 s (44 atoms, 12 k-points, bands at 1 k-point) to 2.0 min (132 atoms, 12 k-points, bands at 20 k-points, cell with vacuum) on 16 vCPUs (AMD EPYC), summing to 6.1 min.", "HSE06 single point with band energies (44 atoms, 12 k-points, bands at 3 k-points): 37 s on 16 vCPUs (AMD EPYC).", "HSE06 single point, 4 runs (88 atoms, 4 k-points, cell with vacuum): 83 s to 1.9 min each on 16 vCPUs (AMD EPYC), summing to 7.0 min.", "Together these used 14 vCPU-hours and 4 s of an H100.", "These runs were for 4 cuts of its faces together."]}}